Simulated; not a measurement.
{"formula": "Ca2Pt4ZnAl3", "space_group": "P-4m2", "property": "plasma frequency and Fermi velocity", "method": {"name": "r²SCAN", "program": "The DFT code and BoltzTraP2 26.3.1", "known_error": "In our tests on 28 metals, its plasma frequencies missed the measured ones by 13% in the median and were mostly too high, most of all in the magnets Fe and FeSn, at 1.7 and 2.6 times the measured."}, "notes": ["BoltzTraP2 interpolated the bands from 276 irreducible k-points. The sums over the Fermi surface are at 300 K, without spin–orbit coupling. The plasma frequency is Drude's, unscreened. All electrons are taken to have one mean free path λ, which isn't calculated. Correlations that make electrons heavier are left out."], "structure": {"cell": {"a": 4.145, "c": 10.722}, "sites": [["Ca", "2g", 0, 0.5, 0.2544], ["Pt", "1a", 0, 0, 0], ["Pt", "1b", 0.5, 0.5, 0], ["Pt", "2g", 0, 0.5, 0.6394], ["Zn", "1c", 0.5, 0.5, 0.5], ["Al", "1d", 0, 0, 0.5], ["Al", "2g", 0, 0.5, 0.8698]], "relaxed_in": "r²SCAN", "starting_structure": "a calculated one from the Alexandria database"}, "values": {"plasma_frequency_eV": 4.07, "rms_fermi_velocity_1e5_m_per_s": 5.69, "resistivity_times_mean_free_path_1e-16_ohm_m2": 17.7, "lowest_plasma_frequency_eV": 3.74, "highest_plasma_frequency_eV": 4.22, "resistivity_times_mean_free_path_along_best_axis_1e-16_ohm_m2": 15.6, "resistivity_times_mean_free_path_along_worst_axis_1e-16_ohm_m2": 24.2}, "ground_state": {"method": "r²SCAN", "program": "dft", "energy_above_hull_meV_per_atom": 7, "magnetic_order": "none"}, "notes_on_the_results": {"notes": ["The plasma frequency is 4.22 eV in the ab plane and 3.74 along c, with a root mean square of 4.07. On their own k-mesh, these sums have 0.36 states per eV and atom at the Fermi level.", "The resistivity times λ is 15.6 × 10⁻¹⁶ Ω m² in the ab plane and 24.2 along c, with a harmonic mean of 17.7."]}, "run_times": {"this_property": ["r²SCAN single point with band energies (10 atoms, 256 k-points, bands at 50 k-points): 24 s on 4 vCPUs (AMD EPYC).", "r²SCAN single point with band energies, 4 runs (10 atoms, 256 k-points): from 15 s (bands at 126 k-points) to 32 s (bands at 320 k-points) on 16 vCPUs (AMD EPYC), summing to 87 s.", "BoltzTraP2, band interpolation and Boltzmann transport, 3 runs (10 atoms, 10 bands): from 8 s (50 irreducible k-points) to 11 s (276 irreducible k-points) on 4 vCPUs (AMD EPYC), summing to 27 s.", "Together these used 27 vCPU-minutes."]}}